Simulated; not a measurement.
{"formula": "CoPdP", "space_group": "P4/nmm", "property": "phonon-limited electrical resistivity", "method": {"name": "Harmonic phonons and their coupling to the electrons by linear response in r²SCAN, without spin–orbit coupling, and then the Boltzmann equation, whose result our own script scales to the converged plasma energy", "program": "dft", "known_error": "In our tests it gave 0.35 to 1.6 times the measured resistivities of 37 compounds, and typically 0.85 times."}, "notes": ["The mesh of phonons stands for a supercell 12 Å wide. The electrons' smearing of 0.4 eV, with which the phonons were calculated, can hide a weak charge-density wave. For the sums over the Fermi surface, the phonons and their coupling were interpolated onto a much denser mesh.", "The resistivity that is given without an axis is the inverse of the conductivity's mean over directions, the mean free path is a mean too, and the plasma energy a root mean square.", "The mean free path isn't scaled to the converged plasma energy, and its convergence with the mesh for the Fermi surface wasn't checked. With an eighth of the points on the mesh for the Fermi surface, the resistivity comes out within 1%, and the wire's differs by under 1%. The full mesh's density of states is within 3% of the converged one. The phonons' own mesh wasn't refined. At q = (0, 0, 0.5), q = (0.5, 0, 0), q = (0.5, 0, 0.5) and q = (0.5, 0.5, 0) in the reciprocal axes of the cell that is given, where a distortion would double the primitive cell, the phonons are merely interpolated, so an instability there could be missed.", "In our tests on 20 superconductors, λ in r²SCAN was typically 1.5 times the value inferred from experiment."], "structure": {"origin_choice": 2, "cell": {"a": 3.584, "c": 5.801}, "sites": [["Co", "2a", 0.75, 0.25, 0], ["Pd", "2c", 0.25, 0.25, 0.3808], ["P", "2c", 0.25, 0.25, 0.7806]], "relaxed_in": "r²SCAN", "starting_structure": "a calculated one from the Materials Project"}, "values": {"resistivity_300K_microohm_cm": 24, "resistivity_by_axis_300K_microohm_cm": {"a": 25, "c": 22}, "resistivity_rise_300K_percent_per_K": 0.37, "resistivity_77K_microohm_cm": 3.8, "resistivity_of_8nm_wire_along_best_of_three_axes_300K_microohm_cm": 63, "current_weighted_mean_free_path_300K_nm": 17, "drude_lifetime_300K_fs": 32, "electronic_thermal_conductivity_by_wiedemann_franz_300K_W_per_m_K": 30, "plasma_energy_eV": 2.5, "plasma_energy_by_axis_eV": {"a": 2.5, "c": 2.6}, "root_mean_square_fermi_speed_1e6_m_per_s": 0.37, "states_of_both_spins_at_fermi_level_per_eV_per_atom": 0.22, "electron_phonon_coupling_lambda": 0.13, "transport_electron_phonon_coupling": 0.14, "phonon_energy_below_which_half_of_the_transport_coupling_lies_meV": 16, "phonon_energy_below_which_half_of_the_resistivity_at_77K_lies_meV": 13}, "ground_state": {"method": "r²SCAN", "program": "dft", "energy_above_hull_meV_per_atom": 0, "magnetic_order": "none"}, "notes_on_the_results": {"notes": ["In μΩ cm, the resistivity is 1207 times the transport coupling, λ_tr, over the square of the plasma energy in eV, times 0.94 for how fully 300 K excites the phonons, and times 0.95 for the rest: the current favours the states that scatter least, and the bands change within kT of the Fermi level. The rise with temperature and the value at 77 K are by Ziman's formula, which at 77 K lay 10 to 80% above the full Boltzmann equation in our tests.", "The wire is a square one along c, the best of three directions at right angles, whose walls scatter every electron diffusely. Wires in other directions may differ: in our two tests on cubic metals, they gave up to 7% more in NiAl, and about twice as much in ReO₃."]}, "run_times": {"this_property": ["r²SCAN single point, 2 runs (6 atoms): 4 s (128 k-points) and 11 s (1,210 k-points) on 4 vCPUs (AMD EPYC).", "r²SCAN relaxation (6 atoms, 512 k-points, 3 steps): 7 s on 4 vCPUs (AMD EPYC).", "r²SCAN DFPT electron–phonon coupling with its ground state, Boltzmann resistivity and Eliashberg equations (6 atoms, 486 k-points, 18-point q-mesh, 9,216-point fine k- and q-mesh): 22 min on 60 vCPUs (AMD EPYC).", "Together these used 22 vCPU-hours."]}}